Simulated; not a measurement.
{"film": "amorphous InGaZnO₄ (cooled at 3 K/ps)", "defect": "one added H", "method": "Plane-wave PAW DFT in VASP 6.6.1, with the potentials In_d, Ga_d_GW, Zn, O and H, at 450 eV, in a periodic amorphous cell of about 72 metal atoms, made self-consistent at the one k-point (¼, ¼, ¼). Each run begins with a rough one in PBEsol, which in a charged cell gives a BRMIX warning, as it starts from neutral atoms. Every run is a single point at a structure that r²SCAN relaxed in our DFT code, in a cell that a learned potential had quenched. A defect's structure is a minimum from a search about one site. It needn't be the lowest there, nor its charge the stable one. The cell has one defect for about 100 O, and a uniform background cancels any charge. Its O are matched to the perfect film's by the least movement, which also names any vacant site, and a distance from the defect is from the nearest of that site and its H. r²SCAN and LAK are meta-GGAs, and HSE06 is a screened hybrid. A quadrupole coupling, as NMR sees it, is C_Q = eQV_zz/h, where V_zz is the largest principal value in size of the electric field gradient at the nucleus, with the atoms at rest and no spin. η is that tensor's asymmetry, from 0 to 1, and near 1 the sign of C_Q means little. Q is 2.85783 for ²H, −25.58 for ¹⁷O, 772 for ¹¹⁵In, 107 for ⁷¹Ga and 122 for ⁶⁷Zn, in mb (Pyykkö, Mol. Phys. 116, 1328, 2018), the last good to 8%. The cores are frozen, so their polarisation is left out. The atoms described are any H, any hydroxyl's O, the nearest metal to any H on metal and, where electrons are trapped, the nearby metal or pair of metals whose spheres gain most s electrons in r²SCAN. Beside an H, those must also match the metals that hold the electrons in our DFT code. If that leaves no O or no metal, the most changed one is added, which is that within 4 Å whose 1s level the defect moves most, up or down. In, Ga and Zn count as bonded to O within 2.65, 2.35 and 2.5 Å, and to H within 2.45, 2.2 and 2.25, and H to O within 1.3.", "film's_making": "The film is modelled by 8 cubic, periodic and stoichiometric cells of 168 atoms, with no surface and no hydrogen of their own. A learned potential cooled each from a melt, at 3 K/ps from 1,900 to 700 K, at no pressure. r²SCAN relaxed the cells to zero pressure, though a cube keeps a shear stress of about 1 GPa, and aged them: it put a vacancy (neutral, and +2) or a proton at each O, or a hydride beside each metal atom, relaxed, undid that and relaxed again, and kept any form that was over 0.04 eV lower with no O–O or metal–metal bond. A wider search can still find lower ones. A sputtered or ALD film isn't made so, and its structure may differ.", "known_errors": "Against PySCF's r²SCAN with all electrons in 11 small molecules, the gradients at In, Ga and Zn were on average 10 to 12% too small with the usual potentials, and 2 to 4% with semicore ones, which free the next s and p shells. With either they were about 4% too small at O, and 3% too large at H. In four cells of amorphous InGaZnO₄, semicore potentials raised In's by 10%, Ga's by 9% and Zn's by 4%. No value here is corrected for that. In five defects' cells with the usual potentials, a cutoff of 600 eV or four k-points moved an element's in r²SCAN by under 1% on average. No larger cell was tried, and no second code has repeated a film.", "lab_check": "Against seven measured couplings of Zn, Ga and O in crystalline oxides and hydroxides, r²SCAN's median miss was 20%, which misses our bar of 15%, LAK's 20% and HSE06's 18%. r²SCAN's were 20 to 26% too small at three Ga, 43% at the one Zn, and up to 17% too large at three O. With semicore potentials, which we tried afterwards, its median miss was 18%. We found none at In or H, or in a film.", "series": "Quadrupole couplings: added H atoms in amorphous InGaZnO₄ (cooled at 3 K/ps)", "cell": {"name": "cell 3, site 115", "atoms_with_no_defect": "In24 Ga24 Zn24 O96", "side_Å": 12.85, "film's_density_g/cm³": 5.88}, "charge": "+1", "hydrogen_is": "a hydroxyl", "atoms_within_4_Å_of_the_defect_or_described_below,_by_their_numbers_in_this_cell,_xyz_in_Å": "H 168: 0.00 0.00 0.00; O 148: 0.36 -0.83 -0.38; O 162: -1.29 0.42 1.37; Zn 56: -1.45 -1.50 0.91; O 122: -0.94 2.13 -1.16; In 18: 1.75 -1.60 1.20; In 14: 1.75 -0.44 -2.07; In 2: -0.88 2.48 1.09; O 140: 2.09 1.54 -1.28; Zn 53: -1.38 0.65 -2.64; O 134: 1.58 -0.17 2.75; O 114: -0.01 -2.53 1.94; O 166: 3.13 -0.86 -0.36; O 115: 1.09 2.46 1.86; Ga 29: 0.78 2.76 -1.68; Ga 44: -0.96 -2.52 -2.00; O 106: 0.46 0.90 -3.23; O 137: -1.64 -3.00 -0.36; O 153: -2.09 -1.11 -2.52; O 83: 0.65 -2.10 -2.81; Ga 30: 0.74 1.39 3.48; In 21: 3.63 1.35 0.01; In 19: -2.26 0.29 3.26", "nuclei": [{"nucleus": "²H of atom 168", "is": "a hydroxyl's H", "neighbours_(and_how_many_O_each_metal_has)": "nearest O at 0.976 and 1.93 Å; its O has In at 2.22 Å (6 O), In at 2.25 Å (6 O), Zn at 2.32 Å (5 O)", "C_Q_MHz": {"r²SCAN": 0.267, "LAK": 0.266, "HSE06": 0.268}, "η": {"r²SCAN": 0.01, "LAK": 0.01, "HSE06": 0.01}}, {"nucleus": "¹⁷O of atom 148", "is": "a hydroxyl's O", "neighbours_(and_how_many_O_each_metal_has)": "In at 2.22 Å (6 O), In at 2.25 Å (6 O), Zn at 2.32 Å (5 O); H at 0.976 Å", "from_the_defect_Å": 0.98, "in_the_perfect_film": "Ga at 2.02 Å (5 O), In at 2.12 Å (5 O), In at 2.18 Å (6 O), Zn at 2.20 Å (5 O)", "moved_from_there_Å": 0.46, "in_the_perfect_film_in_r²SCAN": {"C_Q_MHz": 3.1, "η": 0.62}, "C_Q_MHz": {"r²SCAN": -5.57, "LAK": -5.9, "HSE06": -5.54}, "η": {"r²SCAN": 0.25, "LAK": 0.23, "HSE06": 0.27}}, {"nucleus": "⁷¹Ga of atom 44", "is": "the most changed metal within 4 Å", "neighbours": "O at 1.84, 1.85, 1.88 and 1.89 Å; nearest metal Zn at 2.98 Å", "from_the_defect_Å": 3.36, "in_the_perfect_film": "O at 1.90, 1.90, 1.91, 2.00 and 2.02 Å; nearest metal Zn at 2.92 Å", "moved_from_there_Å": 0.25, "in_the_perfect_film_in_r²SCAN": {"C_Q_MHz": -16.4, "η": 0.62}, "C_Q_MHz": {"r²SCAN": -19.1, "LAK": -19.1, "HSE06": -19.8}, "η": {"r²SCAN": 0.5, "LAK": 0.49, "HSE06": 0.47}}], "other_atoms_within_4_Å": {"columns": "the atom (and its neighbours), its distance from the defect in Å, C_Q in MHz in the perfect film in r²SCAN, the same here in r²SCAN, LAK and HSE06, and η here in r²SCAN", "rows": ["O 162 (In2Zn) 1.92 4.28 4.52 4.11 4.82 0.83", "Zn 56 (5 O) 2.27 -25.6 -19.3 -19.8 -20.2 0.28", "O 122 (In2GaZn) 2.60 -2.85 -2.83 -2.68 -2.97 0.63", "In 18 (6 O, was 5 O) 2.66 -125 171 172 180 0.78", "In 14 (6 O) 2.74 120 124 122 131 0.77", "In 2 (6 O, was 5 O) 2.85 177 -193 -191 -204 0.74", "O 140 (In2Ga) 2.90 4.57 4.62 4.16 4.94 0.87", "Zn 53 (4 O) 3.05 27.1 28.4 28.9 28.9 0.41", "O 134 (InGa2Zn) 3.18 3.45 3.43 3.17 3.63 0.33", "O 114 (InZn3) 3.18 -2.84 -2.61 -2.51 -2.66 0.57", "O 166 (In3Ga) 3.26 -2.87 -2.97 -2.88 -3.00 0.27", "O 115 (InGa2) 3.27 4.91 4.83 4.49 5.08 0.64", "Ga 29 (4 O) 3.32 22.1 21.5 21.9 22.2 0.39", "O 106 (InGaZn) 3.39 -2.85 -2.72 -2.58 2.80 0.98", "O 137 (Ga2Zn) 3.44 4.70 4.98 4.66 5.15 0.68", "O 153 (InGaZn) 3.46 4.28 4.41 4.09 4.56 0.48", "O 83 (InGaZn) 3.57 3.36 4.57 4.30 4.65 0.44", "Ga 30 (5 O) 3.82 -15.0 -15.4 -15.5 -16.2 0.30", "In 21 (5 O) 3.87 -319 -321 -319 -341 0.27", "In 19 (6 O) 3.98 200 182 180 193 0.50"]}, "run_times": ["r²SCAN ground state, with core levels and field gradients, in VASP, 2 runs (168 to 169 atoms): 847 to 1,156 s each on 16 vCPUs (AMD EPYC, Intel Xeon).", "LAK ground state, with core levels and field gradients, in VASP (169 atoms): 549 s on 16 vCPUs (Intel Xeon).", "HSE06 ground state, with core levels and field gradients, in VASP (169 atoms): 4,009 s on 16 vCPUs (AMD EPYC)."]}